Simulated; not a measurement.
{"formula": "BaNp4O12", "space_group": "C2/m", "property": "orbital make-up of the electronic states", "method": {"name": "r²SCAN+U (U = 1 eV on Np), with Löwdin's projections of the states", "program": "dft", "known_error": "We haven't tested it with a U on an f shell, and without a U another choice of orbitals often changes a share by 10 to 60% of itself, and typically moves a centre by 0.1 eV, or by 0.3 for an early metal's d and 0.7 for a metal's p."}, "notes": ["The DFT code projects the states on free atoms' orbitals, made orthogonal by Löwdin's method, and our own script averages over energy, so counts and shares are approximate.", "A shell's centre is the mean energy of the middle 80% of its filled states, over all its element's atoms, and its marks are the means around their 10% and 90% points. Its count includes its share of the bonds, so a formally empty shell has one too.", "What a shell has below the lowest energy that is counted, as in the 2s bands of N, O and F, is left out, so its count can be short.", "Energies are from the valence-band top, and states are counted down to −12 eV, or −17 for Ba 5p. A shell may have gaps between its marks, so its centre is a mean and needn't be a level. Weight in a distant band can pull a mark far out, and the centre too.", "The U lowers the filled states of the shell that it acts on and raises the empty ones, so these figures depend on its size.", "In reality the 5f states of Np are much changed by spin–orbit coupling and by correlation, which are left out, so their figures are only a rough guide.", "The shares of the highest filled and the lowest empty state are means over any states that are degenerate with them. Those within 0.3 eV can differ, since a flatter band nearby can outweigh that state.", "The rest of the states lies in shells that aren't named, such as most elements' outer s, or in no orbital, as between the atoms. Most metals' empty p shells aren't projected on, so their neighbours' counts and shares take in part of that weight.", "The empty d shell of Ba is projected on for the shares, and not for the counts.", "The d shells of Ba and Np are wide enough to take in part of the neighbours' states, so their weight in the filled states can be too high.", "These states are calculated without spin–orbit coupling, which would split Ba 5p.", "The remaining notes are on the crystal's structure and ground state.", "The ground state's moments on neptunium are the spins alone, without the orbital moments that spin–orbit coupling brings. The real moments on neptunium, and their order, may be quite different, or they may vanish.", "With spin–orbit coupling a gap in r²SCAN+U is usually too narrow, so it needn't be nearer the real one than the gap without.", "r²SCAN+U can choose the wrong magnetic order, or give one to a crystal that really has none.", "With a U, an order of the f orbitals can distort a crystal far more than it really does."], "caution": "The crystal's structure or ground state is in some doubt; see the notes after the results.", "values": {"filled_shells": {"Ba 5p": {"electrons_per_atom": 5.9, "centre_eV": -11.1, "lower_mark_eV": -11.2, "upper_mark_eV": -9.4}, "Np 6d": {"electrons_per_atom": 1.5, "centre_eV": -3.75, "lower_mark_eV": -4.9, "upper_mark_eV": -2.4}, "Np 5f": {"electrons_per_atom": 3.6, "centre_eV": -1.89, "lower_mark_eV": -3.5, "upper_mark_eV": -0.3}, "O 2p": {"electrons_per_atom": 4.5, "centre_eV": -2.84, "lower_mark_eV": -4.4, "upper_mark_eV": -1.3}}, "shares_within_0.3_eV_of_the_valence_band_top_percent": {"Np 5f": 71, "O 2p": 25, "Np 6d": 1, "the rest": 2}, "shares_within_0.3_eV_of_the_conduction_band_bottom_percent": {"Np 5f": 90, "O 2p": 6, "Np 6d": 1, "the rest": 2}, "shares_of_the_highest_filled_state_percent": {"Np 5f": 66, "O 2p": 31, "Np 6d": 1, "the rest": 2}, "shares_of_the_lowest_empty_state_percent": {"Np 5f": 92, "O 2p": 4, "Ba 5d": 1, "the rest": 3}}, "structure": {"cell": {"a": 11.909, "b": 8.419, "c": 8.434, "beta": 134.17}, "sites": [["Ba", "2a", 0, 0, 0], ["Np", "4e", 0.25, 0.25, 0], ["Np", "4f", 0.25, 0.25, 0.5], ["O", "4i", 0.2215, 0, 0.4637], ["O", "4i", 0.24, 0, 0.0047], ["O", "8j", 0.0279, 0.2489, 0.7813], ["O", "8j", 0.2329, 0.2439, 0.2464]], "relaxed_in": "r²SCAN+U (U = 1 eV on Np)", "starting_structure": "a calculated one from the Alexandria database"}, "ground_state": {"method": "r²SCAN+U", "program": "dft", "energy_above_hull_meV_per_atom": 92, "magnetic_order": "antiferromagnetic"}, "notes_on_the_results": {"notes": ["The highest energy at which Ba 5p holds most of the states is −11.00 eV, and the next band begins 5.55 eV above that.", "The remaining notes are on the crystal's structure and ground state.", "The crystal's relaxation began in space group Im-3m with 17 atoms in the primitive cell, and didn't keep that symmetry.", "The electrons with a U may settle in several states, and this is the lowest that a search found in this cell."]}, "run_times": {"this_property": ["r²SCAN+U single point with density of states, 2 runs (17 atoms, 5×5×5 k-mesh, 10×10×10 k-mesh for the density of states, spin-polarised): 3.1 to 6.0 min each on 16 vCPUs.", "Of these, the runs added for the analysis of the shells (methods run: r²SCAN+U) used 97 vCPU-minutes.", "Of these, the runs added for the analysis of the band edges (methods run: r²SCAN+U) used 50 vCPU-minutes.", "A calculation may also rest on runs that weren't added for it."]}}